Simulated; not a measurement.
{"formula": "C9H6EuN3O7", "space_group": "P-1", "property": "Mössbauer parameters", "of": {"nucleus": "151Eu"}, "method": {"name": "r²SCAN+rVV10", "program": "dft", "known_error": "In our tests its isomer shifts missed 26 measured ones by 1.3 mm/s on average, of a range of 14."}, "notes": ["The parameters are for atoms at rest. Velocities are for the γ ray of 21.54 keV. The coupling is eQVzz, for the ground level's tabulated quadrupole moment Q of +903 mb (Stone, IAEA, INDC(NDS)-0833, 2021).", "The isomer shift is against EuF₃, from the density at the nucleus by a straight line that is fitted to the measured shifts of 26 sites. It spreads the shifts of Eu(II) about half as widely again as they are measured. For Eu(III) it has held only in oxides and a fluoride. Beside Cl and Br, r²SCAN left that ion partly divalent, and its shift 4 mm/s too low. We haven't compared this nucleus's calculated couplings with measured ones.", "Spin–orbit coupling is left out, which can move the gradients at and beside Eu. In our tests it moved some heavy elements' by next to nothing, and Bi's in Bi₂Se₃ by over half.", "The gradients are those of the magnetic state, whose order, uneven filling of the orbitals or slight distortion can give a site a gradient or an asymmetry that the structure's symmetry forbids.", "The remaining notes are on the crystal's structure and ground state.", "r²SCAN puts Eu's filled 4f levels too high, which narrows the gap of a compound of divalent Eu or closes it, and its volume can be 5% too small. It also binds trivalent Eu too weakly, by about 0.6 eV for each Eu atom beyond its usual error, in our test against measurement.", "Beside the open 4f shell of trivalent Ce, Eu or Yb, the gap in r²SCAN+rVV10 usually opens at the 4f levels, and was 4 to 8 times too narrow in our tests on five oxides.", "r²SCAN+rVV10 can choose the wrong magnetic order, or give one to a crystal that really has none."], "caution": "The crystal's structure or ground state is in some doubt; see the notes after the results.", "structure": {"cell": {"a": 7.02, "b": 7.93, "c": 10.137, "alpha": 92.49, "beta": 100.06, "gamma": 103.52}, "sites": [["Eu", "2i", 0.214, 0.2104, 0.0804], ["C", "2i", 0.0587, 0.8794, 0.2378], ["C", "2i", 0.093, 0.5507, 0.9741], ["C", "2i", 0.1507, 0.7491, 0.4884], ["C", "2i", 0.166, 0.9999, 0.3534], ["C", "2i", 0.2097, 0.9358, 0.4785], ["C", "2i", 0.3026, 0.0536, 0.5904], ["C", "2i", 0.3075, 0.281, 0.4428], ["C", "2i", 0.3503, 0.2292, 0.5726], ["C", "2i", 0.4957, 0.0424, 0.9326], ["O", "2i", 0.013, 0.9399, 0.123], ["O", "2i", 0.0752, 0.6806, 0.9118], ["O", "2i", 0.1818, 0.6767, 0.5945], ["O", "2i", 0.2478, 0.4945, 0.9989], ["O", "2i", 0.4062, 0.1614, 0.9173], ["O", "2i", 0.4215, 0.0174, 0.1523], ["O", "2i", 0.4663, 0.6008, 0.8001], ["N", "2i", -0.0059, 0.2886, 0.7511], ["N", "2i", 0.0543, 0.6542, 0.3712], ["N", "2i", 0.2179, 0.1706, 0.3352], ["H", "2i", -0.0105, 0.5246, 0.3763], ["H", "2i", 0.3365, 0.0072, 0.6884], ["H", "2i", 0.3465, 0.4177, 0.4245], ["H", "2i", 0.3759, 0.6526, 0.74], ["H", "2i", 0.3904, 0.5523, 0.8685], ["H", "2i", 0.4175, 0.3252, 0.6577]], "relaxed_in": "r²SCAN+rVV10", "starting_structure": "a measured one from the Crystallography Open Database"}, "values": {"sites": {"Eu": {"isomer_shift_mm_per_s": 0.3, "quadrupole_coupling_mm_per_s": null}}}, "ground_state": {"method": "r²SCAN+rVV10", "program": "dft", "energy_above_hull_meV_per_atom": 178, "magnetic_order": "ferromagnetic", "kind_of_order_is_decided_in_this_method": false}, "notes_on_the_results": {"notes": ["At Eu the calculation gives a quadrupole coupling eQVzz of +8.75 mm/s, from Vzz = +6.97 at 50° to its shortest bond (to O) and η = 0.48, with Vzz in 10²¹ V/m².", "No quadrupole coupling is given as a value, since the f shell isn't half full, and this calculation can't be relied on for which of its orbitals are filled.", "No hyperfine field is given, since in our tests at Eu and Gd its contact part was 3 to 8 times the whole measured field.", "The remaining notes are on the crystal's structure and ground state.", "Its Eu has a moment of about 6 μB, which marks it as trivalent, or nearly so. The real trivalent ion has no moment in its ground state, since its orbital moment, which is left out here, cancels its spin. r²SCAN+rVV10 also puts its one empty majority-spin 4f level at or just above the Fermi level, which closes any real gap or makes it far too narrow.", "The magnetic order is undecided, since the lowest states are too close to rank with confidence."]}, "run_times": {"this_property": ["r²SCAN+rVV10 single point with electric field gradients (52 atoms, 80 k-points, spin-polarised): 3.3 min on 16 vCPUs (AMD EPYC)."]}}